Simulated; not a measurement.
{"formula": "Cs3MnF5", "space_group": "I4/mcm", "property": "magnetic ground state among collinear orders", "method": {"name": "r²SCAN+U (U = 1.7 eV on Mn)", "program": "dft", "known_error": "On oxides and halides with a U in our tests, it told rightly whether a magnet has a net moment or is an antiferromagnet in 158 of 184, missed measured ordered moments by 0.3 μB on average, and gave an order to 10 of 11 that really have none. Its competing phases and elements may have used any of our builds. Put on one zero, their energies agreed within 0.13 meV per atom in nine of ten, but about one magnetic run in fifty ended in another state."}, "notes": ["The moments are spins alone, and a site's is that within a sphere whose radius is about 0.4 of its atom's shortest bond.", "A label such as F2 counts that element's sites, in the structure's order.", "In our tests on five chlorides and bromides, the gap in r²SCAN with a U was up to 1.5 eV too narrow. We have tested no fluoride, whose gap may be several eV too narrow."], "caution": "Some of these results are doubtful; see the notes after them.", "values": {"magnetic_order": "antiferromagnetic", "kind_of_order_is_decided_in_this_method": false, "net_moment_μB_per_formula_unit": 0.0, "site_moments_μB": {"Mn": [4.02, -4.02], "F2": [0.05, -0.05]}, "list_of_orders": [{"order": "the ground state's order (spins opposed in all of the Mn–Mn pairs at 5.62 Å and all at 6.49 Å)", "energy_meV_per_magnetic_atom": -0.2}, {"order": "spins opposed in all of the Mn–Mn pairs at 5.62 Å and none at 6.49 Å", "energy_meV_per_magnetic_atom": -0.2}, {"order": "spins opposed in half of the Mn–Mn pairs at 5.62 Å and all at 6.49 Å", "energy_meV_per_magnetic_atom": -0.1}, {"order": "spins opposed in half of the Mn–Mn pairs at 5.62 Å and half at 6.49 Å", "energy_meV_per_magnetic_atom": -0.1}, {"order": "parallel spins", "energy_meV_per_magnetic_atom": 0}]}, "structure": {"cell": {"a": 7.955, "c": 12.97}, "sites": [["Cs", "4a", 0, 0, 0.25], ["Cs", "8h", 0.1751, 0.6751, 0], ["Mn", "4b", 0, 0.5, 0.25], ["F", "4c", 0, 0, 0], ["F", "16l", 0.1393, 0.6393, 0.343]], "relaxed_in": "r²SCAN+U (U = 1.7 eV on Mn)", "starting_structure": "a calculated one from the Alexandria database"}, "ground_state": {"method": "r²SCAN+U", "program": "dft", "energy_above_hull_meV_per_atom": 63}, "notes_on_the_results": {"notes": ["By their coarse meshes of k-points, the list's energies can be several meV off.", "The lowest orders that were compared lie within 1 meV per magnetic atom of each other, so in this method the crystal would order only below about 10 K, if at all, unless other pairs of spins couple more strongly.", "The magnetic order is undecided, since the lowest states are too close to rank with confidence. One of them has a net moment of 5.0 μB per formula unit, and the values are for another. Spins are opposed in all of the Mn–Mn pairs at 5.62 Å and in all at 6.49 Å. The spins form alternating (101) layers, 3.4 Å apart.", "This is the lowest state found from seven collinear starts. The list's distances and energies, per Mn, are from rougher runs with fewer k-points, on the structure relaxed from parallel spins. With the full k-points, and relaxed only where that promised a gain, this state lies 0.2 meV per Mn below parallel spins. Relaxing this order promised next to no gain, so its structure is the one to which the parallel start relaxed. The gap depends on the order: in r²SCAN+U and on the same k-points, another state, with a net moment of 5.0 μB per formula unit, has a gap that is 0.22 eV narrower. The list leaves out further states, from −0.1 up."]}}